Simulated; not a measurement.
{"formula": "Sn2O(CN2)", "space_group": "Pccn", "property": "electronic permittivity and Born charges", "method": {"name": "HSE06 perturbation theory, with the ions held, on the structure from r²SCAN", "program": "dft", "known_error": "In our tests of HSE06 on 19 crystals without moments, the electronic permittivity was typically 2% from the measured one, and at worst 35% too low."}, "notes": ["Those differ slightly, which adds to the error of any difference between the runs, and can by itself fail a check.", "The indices and the reflectance, at normal incidence, hold well below the gap and above the vibrations, and the polarisability is by Clausius and Mossotti's relation. A single permittivity is a mean over directions, and the single index and the reflectance follow from the mean electronic permittivity. The principal indices are listed lowest first, and the birefringence is their spread.", "Tensors have x along a and y in the plane of a and b, and a Born tensor is that of the atom at its site's listed position, with a row for each direction of the field.", "The structure's stability wasn't tested in HSE06.", "The values leave out spin–orbit coupling.", "The remaining notes are on the crystal's structure and ground state.", "The gap in r²SCAN is typically 20 to 30% too narrow, by our tests."], "caution": "Some of these results are doubtful; see the notes after them.", "values": {"electronic_permittivity": 5.44, "refractive_index": 2.33, "principal_refractive_indices": [2.23, 2.276, 2.484], "birefringence": 0.254, "reflectance_below_the_gap": 0.16, "electronic_polarisability_Å3_per_formula_unit": 14.6, "electronic_permittivity_tensor": [[5.18, 0, 0], [0, 6.17, 0], [0, 0, 4.97]], "born_charges_e": [{"site": "Sn", "mean": 3.19, "tensor": [[2.99, 0.25, 0.42], [0.2, 3.32, 0.49], [0.27, 0.1, 3.26]]}, {"site": "C", "mean": 2.17, "tensor": [[1.99, 2.98, 1.93], [2.71, 4.15, 2.09], [1.38, 0.96, 0.38]]}, {"site": "O", "mean": -2.77, "tensor": [[-2.13, -0.11, 0], [-0.29, -3.11, 0], [0, 0, -3.08]]}, {"site": "N", "mean": -2.89, "tensor": [[-2.92, -2.21, -0.66], [-2.19, -3.84, -1.62], [-0.03, -0.64, -1.91]]}]}, "structure": {"cell": {"a": 5.46, "b": 13.506, "c": 5.561}, "sites": [["Sn", "8e", 0.0476, 0.1505, 0.4651], ["C", "4a", 0, 0, 0], ["O", "4c", 0.25, 0.25, 0.2504], ["N", "8e", 0.1231, 0.0665, 0.0874]], "relaxed_in": "r²SCAN", "starting_structure": "a calculated one from the Materials Cloud three-dimensional crystals database, as copied in the data set Massive Atomic Diversity"}, "ground_state": {"method": "r²SCAN", "program": "dft", "energy_above_hull_meV_per_atom": 78, "magnetic_order": "none"}, "notes_on_the_results": {"notes": ["The field's k-mesh was a little too coarse. So HSE06's response is corrected by two thirds of the change that r²SCAN shows from that mesh to a converged one, since HSE06's electronic permittivity changed by about that share in our tests. Uncorrected, the mean electronic permittivity is 5.30."]}, "run_times": {"this_property": ["HSE06 single point (24 atoms, 12 k-points): 21 s on 16 vCPUs (AMD EPYC).", "HSE06 DFPT permittivity and Born charges with their ground state (24 atoms, 12 k-points): 12 min on 32 vCPUs (AMD EPYC).", "r²SCAN DFPT permittivity and Born charges with their ground state (24 atoms, 12 k-points): 81 s on 16 vCPUs (AMD EPYC).", "r²SCAN DFPT permittivity and Born charges with their ground state (24 atoms, 40 k-points, further k-points of its own for the field's response): 41 s on 16 vCPUs (AMD EPYC).", "Together these used 7.0 vCPU-hours."]}}